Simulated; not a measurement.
{"formula": "Ba2Pb2YCu3O8", "space_group": "P222_1", "property": "band gap and magnetic moments under pressure", "method": {"name": "r²SCAN, from cells of slightly less and more volume with the shape and atoms relaxed, at 0 K", "program": "dft", "known_error": "In our tests of r²SCAN on nine mostly stiff crystals without moments, the gap's dE/d ln V was on average 1.0 eV from the measured one and its dE/dP 7 meV per GPa, though a soft crystal's error per GPa can be many times that, and those tests say nothing of a magnet's slopes."}, "notes": ["The slopes leave out spin–orbit coupling, which can change them.", "The remaining notes are on the crystal's structure and ground state.", "r²SCAN binds monovalent Cu in oxides too weakly against divalent Cu and the metal, by about 0.1 eV for each Cu atom in our test against measurement. So it makes Cu₂O unstable against CuO and Cu, though the real one is stable.", "r²SCAN can choose the wrong magnetic order, or give one to a crystal that really has none."], "caution": "Some of these results are doubtful; see the notes after them.", "structure": {"cell": {"a": 5.436, "b": 16.364, "c": 5.49}, "sites": [["Ba", "4e", 0.2505, 0.2226, 0.0009], ["Pb", "4e", 0.2396, 0.3895, 0.4878], ["Y", "2a", 0.25, 0, 0], ["Cu", "2b", 0.2335, 0.5, 0], ["Cu", "4e", 0.2499, 0.0977, 0.5002], ["O", "2c", 0, 0.0876, 0.25], ["O", "2c", 0, 0.9128, 0.25], ["O", "2d", 0.5, 0.0876, 0.25], ["O", "2d", 0.5, 0.9129, 0.25], ["O", "4e", 0.2214, 0.3901, 0.067], ["O", "4e", 0.2486, 0.2561, 0.5027]], "relaxed_in": "r²SCAN", "starting_structure": "a calculated one from the Materials Project"}, "values": {"gap_slope_with_pressure_meV_per_GPa": null, "gap_slope_with_log_volume_eV": null, "least_direct_gap_slope_with_log_volume_eV": -2.87, "log_moment_slope_with_log_volume": 0.18, "hydrostatic_bulk_modulus_GPa": 90.4}, "ground_state": {"method": "r²SCAN", "program": "dft", "energy_above_hull_meV_per_atom": 1, "band_gap_eV": 0.41, "band_gap_with_spin_orbit_eV": 0.34, "magnetic_order": "antiferromagnetic"}, "notes_on_the_results": {"notes": ["With 2% less and more volume (steps of 0.02 in ln V), and the shape and atoms relaxed, in the same magnetic order, the pressure changes by +1.90 and −1.72 GPa, which is a bulk modulus of 90.4 GPa. Each 1% of volume changes a by 0.37%, b by 0.44% and c by 0.19%.", "The r²SCAN gap changes by +19 meV when squeezed and by −59 meV when stretched. Those make no single slope, as the top of the valence bands moves to another k-point when squeezed. The squeezed side alone gives a dE/d ln V of −0.95 eV and the stretched side −2.93, and neither counts as a result.", "The least direct gap changes by +56 meV when squeezed and by −59 meV when stretched, so its dE/d ln V is −2.87 eV and its dE/dP is 31.7 meV per GPa.", "The integral of the spin density's size, which is 0.09 μB per atom, changes by −0.37% when squeezed and by +0.33% when stretched, so d ln m/d ln V is 0.18.", "Its elastic constants didn't settle whether the structure is mechanically stable, and these results are for it with its symmetry kept.", "The remaining notes are on the crystal's structure and ground state.", "The ground state's band edges weren't searched for again with spin–orbit coupling, so its gap with that may be too wide.", "Without a U, the gap in r²SCAN of a compound with moments on an open d shell can be several times too narrow."]}, "run_times": {"this_property": ["r²SCAN relaxation in a fixed cell, 8 runs (32 atoms, 100 k-points, spin-polarised): from 2.8 min (1 step) to 8.1 min (6 steps) on 16 vCPUs (Intel Xeon), summing to 46 min.", "r²SCAN single point with band energies, 3 runs (32 atoms, 100 k-points, bands at 33 k-points, spin-polarised): 99 s to 2.5 min each on 16 vCPUs (Intel Xeon), summing to 6.0 min.", "Together these used 14 vCPU-hours."]}}